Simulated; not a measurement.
{"formula": "Eu2GaO3F", "space_group": "P4/nmm", "property": "optical response and colour of a metal", "method": {"name": "r²SCAN", "program": "dft", "known_error": "In our tests on 21 metals, its reflectance near 633 nm missed the measured one by 4 percentage points in the median, but by 19 to 28 in copper, TiN and AuAl₂, and in an earlier test by 38 in VN."}, "notes": ["The spectrum is that of independent particles, without local fields or spin–orbit coupling. The free electrons' damping isn't calculated, but taken as 0.1 eV. The transitions between bands are smeared by 0.1 eV, and their lifetimes, which would smooth peaks and dips, are left out.", "A reflectance is a flat surface's at normal incidence, and the colour is that of its mirror reflection in daylight. They and ε are means over polarisations. The film is free-standing and has that mean ε, and the sunlight is AM1.5G. The sphere is far smaller than the wavelength, and a value for a range is a mean over photon energy.", "These are the figures of the magnetic order that is given, and can change much with that order. The plasma energy and colour can be far off if the moments are false. r²SCAN misplaces the f levels of Eu, so the transitions from or to them are unreliable.", "The remaining notes are on the crystal's structure and ground state.", "r²SCAN can make the volume of a compound of divalent Eu 5% too small.", "r²SCAN can choose the wrong magnetic order in a metal."], "caution": "Some of these results are doubtful; see the notes after them.", "values": {"unscreened_plasma_energy_of_free_electrons_eV": null, "polarisation_of_plasmon_and_onset": "none, as they are those of the mean ε", "lowest_plasmon_eV": null, "interband_onset_eV": null, "reflectance_percent": {"450 nm": 10, "550 nm": 16, "633 nm": 18, "650 nm": 18}, "permittivity_at_633_nm": {"ε1": 5.2, "ε2": 2.4}, "interband_ε2": {"0.5 eV": 1.9, "0.75 eV": 1.1, "1 eV": 0.82, "1.25 eV": 0.8, "1.5 eV": 0.94, "2 eV": 2.7, "3 eV": 1.2, "5 eV": 1.2}, "colour_CIELAB": {"L*": 47, "a*": 2, "b*": 14, "C*": 14}, "sunlight_absorbed_by_an_opaque_piece_percent": 86, "daylight_through_a_10_nm_film_percent": 75, "width_of_hyperbolic_range_eV": 0.02, "absorption_of_a_small_sphere_in_water_um2_per_um3": {"400 to 700 nm": 8.7, "700 to 1350 nm": 2.1}, "mean_interband_ε2_from_800_to_2500_nm": 1.0}, "structure": {"origin_choice": 2, "cell": {"a": 3.812, "c": 13.111}, "sites": [["Eu", "2c", 0.25, 0.25, 0.1019], ["Eu", "2c", 0.25, 0.25, 0.3786], ["Ga", "2c", 0.25, 0.25, 0.7729], ["O", "2c", 0.25, 0.25, 0.9172], ["O", "4f", 0.75, 0.25, 0.2544], ["F", "2c", 0.25, 0.25, 0.5691]], "relaxed_in": "r²SCAN", "starting_structure": "a calculated one from the Open Quantum Materials Database"}, "ground_state": {"method": "r²SCAN", "program": "dft", "energy_above_hull_meV_per_atom": 92, "magnetic_order": "ferromagnetic", "kind_of_order_is_decided_in_this_method": false}, "notes_on_the_results": {"notes": ["In this method it is a semimetal, whose few free carriers depend on how the Fermi level is smeared. Their plasma energy comes out about 0.8 eV (1.0 across c and 0.4 along c), which is too rough to count as a value, and the plasmon gets none either.", "Up to 8 eV, the mean ε₂ of the transitions between bands has local peaks of 3.0 at 2.2 eV and 1.4 at 4.8 eV. It is already over 1 at 0.3 eV, the lowest energy that is looked at, so no onset is given. But it falls under 1 higher up. Counting only energies below 5 eV, it stays there longest from 0.82 eV, and that stretch ends at 1.55 eV.", "Between 0.5 and 5 eV, a small sphere of it in water absorbs with its most prominent peak at 2.40 eV, where its cross-section for each volume is 13 μm² per μm³ and ε is 2.9 + 2.5i for the polarisation that absorbs most. The sphere's plasmon needs ε₁ near −3.5 and a small ε₂.", "From 0.3 eV, the lowest energy that is looked at, to 0.44 eV, ε₁ is negative for one polarisation and positive for another. But to count as hyperbolic it has to be larger in size than ε₂ in both, and no such range is 0.05 eV wide. Within that stretch it comes nearest at 0.30 eV, where ε is −6.7 + 6.0i across c and 2.3 + 2.0i along c.", "The remaining notes are on the crystal's structure and ground state.", "Going by its formulas, the lowest mixture of competing phases holds more trivalent Eu than the crystal does. r²SCAN binds that ion too weakly, and so puts the crystal too low against that mixture.", "The magnetic order is undecided, since the lowest states are too close to rank with confidence.", "r²SCAN puts europium's filled 4f states too high, which often closes a gap, and then makes its magnetic order unreliable. In that functional the crystal's electrons nearly fill whole bands, so the real one may well be a semiconductor."]}, "run_times": {"this_property": ["r²SCAN single point with independent-particle optics (14 atoms, 484 k-points, 242-point k-mesh for the optics, 196 bands, k·p interpolation between the k-points, spin-polarised): 5.4 min on 16 vCPUs (Intel Xeon)."]}}